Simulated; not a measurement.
{"formula": "Ba2MgPt3Sn4", "space_group": "P-4m2", "property": "electric field gradients and quadrupole couplings", "method": {"name": "r²SCAN", "program": "dft", "known_error": "These runs use's own PAW data, which differ from the ground state's."}, "notes": ["The gradients are for atoms at rest. Vzz is the tensor's principal value of largest size. A coupling is the size of eQVzz/h, for the isotope's tabulated quadrupole moment Q (Stone, IAEA, INDC(NDS)-0833, 2021). A site's number counts its element's sites in the structure's order.", "Spin–orbit coupling is left out, which can move the gradients at and beside Pt and Sn. In our tests it moved some heavy elements' by next to nothing, and Bi's in Bi₂Se₃ by over half."], "caution": "Some of these results are doubtful; see the notes after them.", "structure": {"cell": {"a": 4.735, "c": 11.164}, "sites": [["Ba", "2g", 0, 0.5, 0.2519], ["Mg", "1a", 0, 0, 0], ["Pt", "1b", 0.5, 0.5, 0], ["Pt", "2g", 0, 0.5, 0.619], ["Sn", "1c", 0.5, 0.5, 0.5], ["Sn", "1d", 0, 0, 0.5], ["Sn", "2g", 0, 0.5, 0.8627]], "relaxed_in": "r²SCAN", "starting_structure": "a calculated one from the Alexandria database"}, "values": {"sites": {"Ba": {"Vzz_1e21_V_per_m2": 4.99, "asymmetry": 0.51, "isotope": "137Ba", "quadrupole_coupling_size_MHz": 28.5, "highest_NQR_line_MHz": 14.8}, "Mg": {"Vzz_1e21_V_per_m2": -0.55, "asymmetry": 0.0, "isotope": "25Mg", "quadrupole_coupling_size_MHz": 2.64, "highest_NQR_line_MHz": 0.792}, "Pt1": {"Vzz_1e21_V_per_m2": 3.96, "asymmetry": 0.0, "Vzz_axis": "along c"}, "Pt2": {"Vzz_1e21_V_per_m2": -3.5, "asymmetry": 0.52, "Vzz_axis": "along c (towards a neighbouring Sn)"}, "Sn1": {"Vzz_1e21_V_per_m2": -8.0, "asymmetry": 0.0}, "Sn2": {"Vzz_1e21_V_per_m2": -9.84, "asymmetry": 0.0}, "Sn3": {"Vzz_1e21_V_per_m2": -9.65, "asymmetry": 0.22}}}, "ground_state": {"method": "r²SCAN", "program": "dft", "energy_above_hull_meV_per_atom": 55, "magnetic_order": "none"}, "notes_on_the_results": {"notes": ["At Pt1, a coarser mesh of k-points changes the gradient by 5%.", "At Pt2, a coarser mesh of k-points changes the gradient by 5%.", "By Löwdin's projections in the DFT code, Pt1's d orbitals hold 9.16 electrons, and dxy + dx²−y² − (dxz + dyz)/2 − dz² is +0.02, with z along the axis of Vzz; Pt2's d orbitals hold 9.07 electrons, and dxy + dx²−y² − (dxz + dyz)/2 − dz² is −0.07, with z along the axis of Vzz. These counts move charge from anions to cations, so they compare only between sites with like neighbours, and to about 0.03 electron. A positive imbalance makes Vzz more positive, but uneven p orbitals, which aren't counted, often outweigh it.", "The gradient at Pt1 and Pt2 is what is left of large parts that cancel.", "At Ba, Mg, Sn1, Sn2 and Sn3, a coarser mesh of k-points may change the gradient by up to a quarter, or by 0.04 × 10²¹ V/m² where it is small.", "We haven't compared a gradient at Pt1 and Pt2 with measurement, so the known error doesn't cover it."]}, "run_times": {"this_property": ["r²SCAN single point with electric field gradients (10 atoms, 1,620 k-points): 2.7 min on 4 vCPUs (Intel Xeon).", "r²SCAN single point with electric field gradients on a coarser k-mesh as a check (10 atoms, 768 k-points): 74 s on 4 vCPUs (Intel Xeon).", "r²SCAN single point (10 atoms, 384 k-points): 67 s on 4 vCPUs (Intel Xeon).", "Together these used 20 vCPU-minutes."]}}